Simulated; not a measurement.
{"formula": "K4YNp3S8", "space_group": "R-3m", "property": "magnetic ground state among collinear orders", "method": {"name": "r²SCAN+rVV10", "program": "dft", "known_error": "On compounds of Ce, Yb and the actinides in our tests, it told rightly whether a magnet has a net moment or is an antiferromagnet in 29 of 41, and gave moments to 30 of 43 that have no magnetic order."}, "notes": ["The moments are spins alone, and a site's is that within a sphere whose radius is about 0.4 of its atom's shortest bond.", "A label such as S1 counts that element's sites, in the structure's order.", "The values with spin–orbit coupling rest on a further run, with no atom moved and the spins started along c. All the others leave it out. A small change in an actinide's spin doesn't show that the coupling matters little.", "A partly filled 5f shell has several states in r²SCAN, and a calculation can end in one that is up to 0.1 eV per atom above the lowest, with another gap and another ranking of the magnetic orders.", "The moments on neptunium are the spins alone, without the orbital moment, which opposes the spin and is usually as large or larger. The real moments on neptunium, and their order, may be quite different, or they may vanish.", "r²SCAN puts the filled 5f levels of neptunium too high and the empty ones too low, so the real gap may be much wider than r²SCAN's.", "The ground state's two gaps alone don't show whether spin–orbit coupling has inverted the bands.", "With spin–orbit coupling a gap in r²SCAN+rVV10 is usually too narrow, unless the bands are inverted, so it needn't be nearer the real one than the gap without."], "caution": "Some of these results are doubtful; see the notes after them.", "values": {"magnetic_order": "ferromagnetic", "kind_of_order_is_decided_in_this_method": false, "net_moment_μB_per_formula_unit": 12.0, "magnetisation_T": 0.33, "site_moments_μB": {"Np": 3.65, "S1": -0.05}, "with_spin_orbit": {"sizes_of_spin_moments_μB": {"Np": 3.5}, "net_spin_moment_μB_per_formula_unit": 11.63}, "without_it_on_the_same_k_points": {"sizes_of_spin_moments_μB": {"Np": 3.65}, "net_spin_moment_μB_per_formula_unit": 12.0}, "list_of_orders": null}, "structure": {"cell": {"a": 8.242, "c": 21.741}, "sites": [["K", "3a", 0, 0, 0], ["K", "9e", 0.5, 0, 0], ["Y", "3b", 0, 0, 0.5], ["Np", "9d", 0.5, 0, 0.5], ["S", "6c", 0, 0, 0.2358], ["S", "18h", 0.1637, 0.8363, 0.5688]], "relaxed_in": "r²SCAN+rVV10", "starting_structure": "a calculated one from the Alexandria database"}, "ground_state": {"method": "r²SCAN+rVV10", "program": "dft", "energy_above_hull_meV_per_atom": 0}, "notes_on_the_results": {"notes": ["The magnetic order is undecided, since the lowest states are too close to rank with confidence. One of them has opposed spins and no net moment, and the values are for another.", "This is the lowest state found from seven collinear starts. With the full k-points, and relaxed only where that promised a gain, the best other state lies 0.1 meV per Np higher. The gap depends on the order: in r²SCAN+rVV10 and on the same k-points, another state, with opposed spins and no net moment, has a gap that is 0.15 eV wider.", "The runs that ranked the magnetic orders may have filled the f orbitals differently, so the energies of the first, rougher runs aren't listed.", "A run with spin–orbit coupling can settle in several states, so it was started both afresh and from the saved density of a run without the coupling. The start from the density gives the values with the coupling, since it ended 16 meV per Np atom below the fresh start, which had a gap of 0.25 eV. These starts can't rule out a still lower state. Each run that read the density was on the DFT code, and its time includes a repeat of the run that saved it."]}}